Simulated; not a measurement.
{"formula": "Ca3Pd2P3", "space_group": "Cmcm", "property": "plasma frequency and Fermi velocity", "method": {"name": "r²SCAN", "program": "The DFT code and BoltzTraP2 26.3.1", "known_error": "In our tests on 28 metals, its plasma frequencies missed the measured ones by 13% in the median and were mostly too high, most of all in the magnets Fe and FeSn, at 1.7 and 2.6 times the measured."}, "notes": ["BoltzTraP2 interpolated the bands from 147 irreducible k-points. The sums over the Fermi surface are at 300 K, without spin–orbit coupling. The plasma frequency is Drude's, unscreened. All electrons are taken to have one mean free path λ, which isn't calculated. Correlations that make electrons heavier are left out."], "structure": {"cell": {"a": 4.141, "b": 10.537, "c": 14.777}, "sites": [["Ca", "4c", 0, 0.0715, 0.25], ["Ca", "8f", 0, 0.3569, 0.0972], ["Pd", "8f", 0, 0.3558, 0.6155], ["P", "4c", 0, 0.7835, 0.25], ["P", "8f", 0, 0.0756, 0.0518]], "relaxed_in": "r²SCAN", "starting_structure": "a calculated one from the Alexandria database"}, "values": {"plasma_frequency_eV": 2.67, "rms_fermi_velocity_1e5_m_per_s": 4.25, "resistivity_times_mean_free_path_1e-16_ohm_m2": 32.9, "lowest_plasma_frequency_eV": 1.66, "highest_plasma_frequency_eV": 3.84, "resistivity_times_mean_free_path_along_best_axis_1e-16_ohm_m2": 17.7, "resistivity_times_mean_free_path_along_worst_axis_1e-16_ohm_m2": 63.0}, "ground_state": {"method": "r²SCAN", "program": "dft", "energy_above_hull_meV_per_atom": 17, "magnetic_order": "none"}, "notes_on_the_results": {"notes": ["The plasma frequency is 3.84 eV along a, 1.97 along c and 1.66 along b, with a root mean square of 2.67. On their own k-mesh, these sums have 0.30 states per eV and atom at the Fermi level.", "The resistivity times λ is 17.7 × 10⁻¹⁶ Ω m² along a, 53.4 along b and 63.0 along c, with a harmonic mean of 32.9."]}, "run_times": {"this_property": ["r²SCAN single point with band energies, 3 runs (16 atoms, 160 k-points): from 14 s (bands at 60 k-points) to 44 s (bands at 320 k-points) on 16 vCPUs (AMD EPYC), summing to 79 s.", "BoltzTraP2, band interpolation and Boltzmann transport, 2 runs (16 atoms, 5 bands): 3 s (60 irreducible k-points) and 3 s (147 irreducible k-points) on 4 vCPUs (AMD EPYC).", "Together these used 21 vCPU-minutes."]}}